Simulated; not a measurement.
{"series": "Groups on an outer site of S, in monolayer TiS₃", "what_changes": "what is put in", "about": "These values are gathered from the members' own records, and the series may have further members that aren't given here. A pair of members is compared in the methods that have both. The methods disagree on it if two put it in opposite orders, each by more than any stated margin, and it's otherwise too close to tell if one is within that margin. Signs are counted likewise. A percentage is null where the mean size is within the margin. Agreement between methods doesn't show that they're right.", "quantities": [{"quantity": "the neutral defect's formation energy, with every element from its own phase, in eV", "methods_and_checks": ["Plane-wave DFT, of single defects or pairs in free-standing monolayers, in cells of 72 to 252 sites at Γ, with no spin–orbit coupling. Each charge's lowest shape and spin was searched for, and charged cells are corrected to a lone defect. HSE06, r²SCAN+rVV10 and rev-vdW-DF2 are relaxed on their own lattices. The screened hybrid, whose exact exchange follows the sheet's screening, is a single point on HSE06's structure. X_Y is X on a site of Y, v a vacancy, ad an adatom and i an interstitial. The levels missed their lab check, by about 15% of the gap against 12 that were measured on substrates, and ordered those no better than chance. HSE06's type of doping was right in 24 of 26 cases. No formation energy was checked against a measurement."], "members": [{"member": "OH_S", "note": "The defect overlaps its images, so this value depends on the cell's size. In r²SCAN+rVV10 it moves by +0.30 eV from Γ to the zone's boundary. In r²SCAN+rVV10 and rev-vdW-DF2 a carrier spreads over the cell, unlike in HSE06.", "HSE06": -0.75, "r²SCAN+rVV10": -1.24, "rev-vdW-DF2": -1.43}, {"member": "O₂_S", "HSE06": -2.52, "r²SCAN+rVV10": -2.79, "rev-vdW-DF2": -2.76}], "agreement": {"margin": 0.1, "all methods": {"on_each_member's_sign": {"agree": 2, "disagree": 0}, "on_each_pair's_order": {"agree": 1, "disagree": 0}}, "r²SCAN+rVV10 against HSE06": {"on_each_member's_sign": {"agree": 2, "disagree": 0}, "on_each_pair's_order": {"agree": 1, "disagree": 0}, "mean_difference": -0.38, "mean_absolute_difference_as_percent_of_the_mean_size": 23.2, "mean_absolute_difference_in_changes_between_members_as_percent_of_their_mean_size": 12.4}, "rev-vdW-DF2 against HSE06": {"on_each_member's_sign": {"agree": 2, "disagree": 0}, "on_each_pair's_order": {"agree": 1, "disagree": 0}, "mean_difference": -0.46, "mean_absolute_difference_as_percent_of_the_mean_size": 28.1, "mean_absolute_difference_in_changes_between_members_as_percent_of_their_mean_size": 24.9}}}, {"quantity": "the (+1/0) level, in eV above the middle of each method's own gap"}]}